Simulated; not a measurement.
{"formula": "ZrCrP", "space_group": "P4/nmm", "property": "magnetic moments under pressure", "method": {"name": "r²SCAN, from cells of slightly less and more volume with the shape and atoms relaxed, at 0 K", "program": "dft", "known_error": "In our tests of r²SCAN on three strongly magnetic metals, the net moment's fall with pressure was within 12% of the measured one in two of them, but three times too small in YFe₂, and in 29 crystals whose d ln m/d ln V was 1 or more, another meta-GGA found no magnetic order in half, and typically differed by a factor of two in the rest."}, "notes": ["r²SCAN can give V, Cr or Mn moments that are too large, or that the real metal lacks, and may then make it far too soft. In one test, on ten metals in which a third or more of the atoms were of those elements and had at least 1 μB, three bulk moduli were 24 to 43% below the measured ones, and the rest within 18%.", "The remaining notes are on the crystal's structure and ground state.", "r²SCAN puts the magnetic metals Cr, Fe and Co too low in energy beside many of their compounds, so one that has been made can seem unstable, most of all where that element is among its competing phases.", "r²SCAN can give a metal moments that are too large, or that the real one lacks, and can choose the wrong order.", "r²SCAN's large moments on Cr made several metals' volumes over 5% too large in our tests."], "caution": "The crystal's structure or ground state is in some doubt; see the notes after the results.", "values": {"log_moment_slope_with_log_volume": 1.8, "hydrostatic_bulk_modulus_GPa": 141}, "structure": {"origin_choice": 2, "cell": {"a": 3.669, "c": 6.879}, "sites": [["Zr", "2c", 0.25, 0.25, 0.3503], ["Cr", "2a", 0.75, 0.25, 0], ["P", "2c", 0.25, 0.25, 0.7556]], "relaxed_in": "r²SCAN", "starting_structure": "a calculated one from the Alexandria database"}, "ground_state": {"method": "r²SCAN", "program": "dft", "energy_above_hull_meV_per_atom": 33, "magnetic_order": "antiferromagnetic"}, "notes_on_the_results": {"notes": ["With 2% less and more volume (steps of 0.02 in ln V), and the shape and atoms relaxed, in the same magnetic order, the pressure changes by +2.94 and −2.70 GPa, which is a bulk modulus of 141 GPa. Each 1% of volume changes a by 0.31% and c by 0.37%.", "The integral of the spin density's size, which is 1.02 μB per atom, changes by −3.71% when squeezed and by +3.47% when stretched, so d ln m/d ln V is 1.80.", "The remaining notes are on the crystal's structure and ground state.", "The crystal's relaxation began in space group C2/m with 6 atoms in the primitive cell, and ended within 0.03 Å of the higher symmetry of space group P4/nmm.", "Another structure of this formula, one from the Materials Project in space group Pnma, lies 12 meV per atom below the crystal."]}, "run_times": {"this_property": ["r²SCAN relaxation in a fixed cell, 5 runs (6 atoms, 968 k-points, spin-polarised): from 7 s to 22 s (both of those: 2 steps) on 16 vCPUs, summing to 73 s."]}}